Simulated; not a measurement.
{"formula": "C12H12CaN2O8", "space_group": "P2_1/c", "property": "refractive index and optical absorption", "method": {"name": "r²SCAN+rVV10 by independent particles, moved to HSE06's gap, without excitons, local fields, phonons or spin–orbit coupling", "program": "dft", "known_error": "In our tests on 54 crystals with direct gaps over 1.2 eV, it missed the refractive index measured below the gap by 3% on average, while Abbe numbers were about a quarter too high, and absorption near the edge was often only half the measured."}, "notes": ["Local fields would lower the index and the absorption most for light polarised perpendicular to its layers. In our tests on four layered semiconductors, that index less the one within the layers was 0.2 to 0.6 too high, so a large birefringence may be half the real one, and a small one many times too small or of the wrong sign.", "The onsets share the error of HSE06's gap. In our tests on 150 semiconductors to which it gave 1 to 4 eV, HSE06 missed the measured gap by 0.3 eV on average, and was up to about 1 eV too narrow in ionic ones.", "Coordinates of k are in the reciprocal axes of the conventional cell.", "The remaining notes are on the crystal's structure and ground state.", "The gap in r²SCAN+rVV10 is typically 20 to 30% too narrow, by our tests."], "values": {"refractive_index_at_long_wavelengths": 1.78, "electronic_permittivity": 3.17, "refractive_index_at_589_nm": 1.84, "refractive_index_at_589_nm_by_polarisation": {"at 32° from a": 1.51, "along b": 1.91, "at 37° from c": 2.06}, "birefringence_at_long_wavelengths": 0.469, "birefringence_at_589_nm": 0.553, "abbe_number": 16, "onset_of_direct_absorption_at_1_per_μm_eV": 3.93, "onset_above_band_gap_eV": 0.04, "onset_of_direct_absorption_at_10_per_μm_eV": 3.95, "direct_absorption_at_589_nm_per_μm": 0, "efficiency_of_an_ideal_solar_cell_0.5_μm_thick_by_direct_absorption_percent": 0.1}, "structure": {"cell": {"a": 7.77, "b": 9.825, "c": 8.766, "beta": 94.91}, "sites": [["Ca", "2a", 0, 0, 0], ["C", "4e", 0.0897, 0.2065, 0.3138], ["C", "4e", 0.1868, 0.5147, 0.9429], ["C", "4e", 0.1997, 0.1265, 0.4317], ["C", "4e", 0.2775, 0.5825, 0.0618], ["C", "4e", 0.3117, 0.194, 0.5384], ["C", "4e", 0.4025, 0.1232, 0.6541], ["O", "4e", 0.018, 0.1435, 0.2015], ["O", "4e", 0.0753, 0.1681, 0.8372], ["O", "4e", 0.2962, 0.5661, 0.5414], ["O", "4e", 0.4643, 0.5794, 0.2809], ["N", "4e", 0.3818, 0.5131, 0.1665], ["H", "4e", 0.1031, 0.5725, 0.8611], ["H", "4e", 0.2718, 0.6913, 0.0805], ["H", "4e", 0.3266, 0.1968, 0.0331], ["H", "4e", 0.3515, 0.5767, 0.4452], ["H", "4e", 0.38, 0.5162, 0.6113], ["H", "4e", 0.4903, 0.1707, 0.7405]], "relaxed_in": "r²SCAN+rVV10", "starting_structure": "a measured one from the Crystallography Open Database"}, "ground_state": {"method": "r²SCAN+rVV10", "program": "dft", "energy_above_hull_meV_per_atom": 266, "magnetic_order": "none"}, "notes_on_the_results": {"notes": ["Every transition is moved up by 0.87 eV, which makes the least direct gap 3.93 eV, as in HSE06. The band gap in HSE06 is 3.89 eV, and without phonons nothing is absorbed between the two.", "The transition across r²SCAN+rVV10's least direct gap, at a point near k = (0.36, 0, −0.47), is weak: its Kane energy 2|p|²/m is 0.61 eV, as a mean over polarisations. The first transition at that point whose mean Kane energy is 1 eV or more lies 0.06 eV higher. But absorption is strong just above that gap, so the transition across the least direct gap doesn't describe the edge.", "Some polarisation reaches 1 per μm at 3.93 eV, and at 4.31 eV all of them do, a spread of 0.38 eV. The first polarisation lies at 31° from c and the last at 19° from a, 83° apart.", "Up to 11 eV, the mean ε₂, smoothed by 0.1 eV, has 5 peaks, of which the lowest in energy and the most prominent are 3.3 at 4.1 eV, 2.9 at 4.8 eV, 3.1 at 5.8 eV and 2.0 at 8.0 eV."]}, "run_times": {"this_property": ["HSE06 single point with band energies (70 atoms, 8 k-points, bands at 7 k-points): 45 s on 32 vCPUs (Intel Xeon).", "r²SCAN+rVV10 single point with independent-particle optics (70 atoms, 36 k-points, 303 bands, k·p interpolation between the k-points): 67 s on 16 vCPUs (AMD EPYC).", "r²SCAN+rVV10 single point with independent-particle optics (70 atoms, 36 k-points, 1 k-point for the optics, 107 empty bands): 39 s on 16 vCPUs (AMD EPYC).", "Together these used 52 vCPU-minutes."]}}